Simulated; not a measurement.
{"formula": "CsNdHgSe3", "space_group": "Cmcm", "property": "band gap under pressure", "method": {"name": "r²SCAN+rVV10, from cells of slightly less and more volume with the shape and atoms relaxed, at 0 K", "program": "our DFT code", "known_error": "In our tests of r²SCAN on nine mostly stiff crystals without moments, the gap's dE/d ln V was on average 1.0 eV from the measured one and its dE/dP 7 meV per GPa, though a soft crystal's error per GPa can be many times that; none of those tests used our PAW files with 4f in the core."}, "notes": ["With 4f held in the core, the band edges are those of the other electrons, and the real crystal may have a 4f level between them.", "The slopes leave out spin–orbit coupling, which can change them.", "The remaining notes are on the crystal's structure and ground state.", "Nd is calculated as trivalent, with its 4f electrons held in the core, so their moment and levels are left out. Its PAW file is pslibrary's, regenerated with an added f projector that was set by agreement with VASP.", "The gap in r²SCAN+rVV10 is typically 20 to 30% too narrow, by our tests.", "With spin–orbit coupling a gap in r²SCAN+rVV10 is usually too narrow, so it needn't be nearer the real one than the gap without.", "The ground state's values with spin–orbit coupling are our DFT code's without it, plus the changes that VASP finds in r²SCAN, since our DFT code can't add it with our PAW files that hold 4f electrons in the core."], "caution": "Some of these results are doubtful; see the notes after them.", "values": {"gap_slope_with_pressure_meV_per_GPa": 22.6, "gap_slope_with_log_volume_eV": -0.56, "least_direct_gap_slope_with_log_volume_eV": -0.56, "hydrostatic_bulk_modulus_GPa": 25.0}, "structure": {"cell": {"a": 4.34, "b": 15.773, "c": 11.267}, "sites": [["Cs", "4c", 0, 0.2567, 0.25], ["Nd", "4a", 0, 0, 0], ["Hg", "4c", 0, 0.5461, 0.25], ["Se", "4c", 0, 0.9381, 0.25], ["Se", "8f", 0, 0.3742, 0.5471]], "relaxed_in": "r²SCAN+rVV10", "starting_structure": "a measured one from the Crystallography Open Database"}, "ground_state": {"method": "r²SCAN+rVV10", "program": "our DFT code", "energy_above_hull_meV_per_atom": 0, "band_gap_eV": 1.74, "band_gap_with_spin_orbit_eV": 1.63, "magnetic_order_without_4f_moments": "none"}, "notes_on_the_results": {"notes": ["With 2% less and more volume (steps of 0.02 in ln V), and the shape and atoms relaxed, the pressure changes by +0.53 and −0.47 GPa, which is a bulk modulus of 25.0 GPa. Each 1% of volume changes a by 0.22%, b by 0.58% and c by 0.20%.", "The r²SCAN+rVV10 gap changes by +11 meV when squeezed and by −12 meV when stretched, so dE/d ln V is −0.56 eV and dE/dP is 22.6 meV per GPa.", "The gap stays direct, so the least direct gap has nearly the same slope.", "A slope of under 1 eV in the volume is within the method's error, so even its sign is unsure.", "The remaining notes are on the crystal's structure and ground state.", "The ground state's band edges weren't searched for again with spin–orbit coupling, so its gap with that may be too wide."]}, "run_times": {"this_property": ["Our DFT code, r²SCAN+rVV10 relaxation in a fixed cell, 6 runs (12 atoms, 120 k-points): from 13 s (3 steps) to 23 s (4 steps) on 16 vCPUs (AMD EPYC), summing to 1.8 min.", "Our DFT code, r²SCAN+rVV10 single point with band energies, 3 runs (12 atoms, 24 k-points, bands at 54 k-points): 11 to 14 s each on 16 vCPUs (AMD EPYC), summing to 36 s.", "Together these used 38 vCPU-minutes."]}}